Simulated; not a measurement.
{"material": "Ta(110) on TiAl-ended Ti₃AlN(001) (antiperovskite structure)", "family": "metal films on conducting carbides and nitrides", "design": {"metal": "Ta(110)", "substrate": "Ti3AlN(001):TiAl"}, "interface": "Ta(110) on TiAl-ended Ti₃AlN(001) (antiperovskite structure)", "metal_structure": "bcc", "model": "A clean film on a clean face, at 0 K. It is strained to a common cell with at least six of its atoms to a layer, and never to a smaller one or a multiple of that, even where the two lattices match, so it usually meets the face at many different sites. The work of adhesion is the work to part them, or twice the metal's surface energy if that is less. The contact angle follows from it by the Young–Dupré equation.", "method": "r²SCAN+rVV10 with PAW at 450 eV, in the DFT code. The learned potential PET-MAD searched for the face's reconstruction and the film's placing, and DFT relaxed the lowest that it found, with the ceramic's lower half held and the film's outer layers rigid. There is no dipole correction. Each material's crystal and surface energy, and an insulator's band edges, were calculated once beforehand, and aren't among this design's timed runs.", "check_against_measurements": {"summary": "The work of adhesion was compared with published wetting, mostly read at second hand (Samsonov 1980, Xiao 1996, Nicholas 1998, Frage 2002, and others). Nearly all is of liquid drops, whose works were divided by 0.78, the median ratio of the liquids' measured tensions to the calculated surface energies. Only six pairs on these crystals were scored, too few for a verdict. Changes between Ag, Cu, Co and Ni on TiN were 0.89 J/m² off, against 1.68 for predicting none. The one change of substrate was 2.7 J/m² off, against a single doubtful angle for Co on ZrN, so the least change is supported only for a change of metal. On TiN and TiC, Ag, Cu, Co and Sn came out 0.5 to 1.2 J/m² too high. Pairs that reacted in the laboratory or were disputed were left out, though some are allowed here, such as Co on TiC. The angle was not scored, and the height is unchecked. Those six are all on the rock salt structure. Two that were found later, Cu on Mo₂C and Ag on Ti₂SnC, were missed by 0.1 and 0.2 J/m². The second was calculated to wet fully, so its value is just twice silver's surface energy. The other structures are unchecked, as are films of Sb, Bi and compounds.", "properties": {"work of adhesion": {"bar": "missed, with an error in a change of 1.30 J/m² where at most 0.45 was allowed, on 4 independent changes where 8 were needed", "least_change_taken_as_resolved": "1.5 J/m²"}}}, "warnings": ["This face's ending names its highest atoms, or an ionic crystal's highest cation, which needn't make up its whole outer plane."], "work_of_adhesion_J_per_m2": 3.58, "work_to_part_J_per_m2": 3.58, "work_to_part_before_sides_relax_J_per_m2": 3.87, "work_to_part_by_PET_MAD_J_per_m2": 3.29, "given_back_as_sides_relax_J_per_m2": {"film": 0.12, "ceramic": 0.17}, "contact_angle_degrees": 75, "metal_surface_energy_J_per_m2": 2.86, "ceramic_surface_energy_mean_of_both_faces_J_per_m2": 2.02, "first_layer_above_highest_ceramic_atom_angstrom": 2.35, "first_layer_to_nearest_ceramic_atom": {"Ta–Ti": {"least_angstrom": 2.69, "mean_angstrom": 2.89, "film_atoms": 9, "film_atoms_near_the_least": 8, "near_means_within_angstrom": 0.35}, "Ta–Al": {"least_angstrom": 2.72, "mean_angstrom": 2.96, "film_atoms": 9, "film_atoms_near_the_least": 7, "near_means_within_angstrom": 0.35}, "Ta–N": {"least_angstrom": 4.61, "mean_angstrom": 4.77, "film_atoms": 9, "film_atoms_near_the_least": 7, "near_means_within_angstrom": 0.35}}, "in_the_top_angstrom_of_a_cell_of_the_bare_face": "1 Ti and 1 Al", "area_angstrom2": 67.4, "film_principal_strains": [0.017, -0.0411], "angle_as_laid_between_film_shortest_in_plane_bond_and_face_shortest_repeat_degrees": 0.0, "k_mesh": [3, 3, 1], "crystals": ["Ti₃AlN is indexed in Pm-3m, with a = 4.105 Å, as DFT relaxed it. It started from the Materials Project's entry mp-10675, which PET-MAD relaxed first."], "structure_relaxed_by_PET_MAD": {"cell_angstrom": [[8.209, 0.0, 0.0], [0.0, 8.209, 0.0], [0.0, 0.0, 26.874]], "elements": ["Ti", "Ti", "Ti", "Ti", "Al", "Al", "Al", "Al", "Ti", "Ti", "Ti", "Ti", "Ti", "Ti", "Ti", "Ti", "N", "N", "N", "N", "Ti", "Ti", "Ti", "Ti", "Al", "Al", "Al", "Al", "Ti", "Ti", "Ti", "Ti", "Ti", "Ti", "Ti", "Ti", "N", "N", "N", "N", "Ta", "Ta", "Ta", "Ta", "Ta", "Ta", "Ta", "Ta", "Ta", "Ta", "Ta", "Ta", "Ta", "Ta", "Ta", "Ta", "Ta", "Ta", "Ta", "Ta", "Ta", "Ta", "Ta", "Ta", "Ta", "Ta", "Ta", "Ta", "Ta", "Ta", "Ta", "Ta", "Ta", "Ta", "Ta", "Ta"], "positions_angstrom": [[1.856, 6.33, 11.838], [2.232, 1.867, 11.836], [6.33, 5.905, 11.915], [6.008, 2.301, 11.915], [-0.035, 8.338, 11.802], [0.23, 3.926, 11.907], [4.133, 8.062, 11.808], [3.87, 4.271, 11.922], [2.067, -0.003, 9.77], [2.044, 4.101, 9.78], [6.14, -0.003, 9.778], [6.171, 4.102, 9.759], [-0.029, 6.147, 9.769], [0.005, 2.055, 9.777], [4.09, 6.12, 9.783], [4.125, 2.077, 9.776], [2.025, 6.158, 9.772], [2.075, 2.046, 9.772], [6.144, 6.151, 9.821], [6.162, 2.052, 9.821], [2.052, 6.157, 7.698], [2.052, 2.052, 7.698], [6.157, 6.157, 7.698], [6.157, 2.052, 7.698], [0.0, 0.0, 7.698], [0.0, 4.105, 7.698], [4.105, 0.0, 7.698], [4.105, 4.105, 7.698], [2.052, 0.0, 5.819], [2.052, 4.105, 5.819], [6.157, 0.0, 5.819], [6.157, 4.105, 5.819], [0.0, 6.157, 5.82], [0.0, 2.052, 5.82], [4.105, 6.157, 5.82], [4.105, 2.052, 5.82], [2.053, 6.158, 5.5], [2.053, 2.053, 5.5], [6.158, 6.158, 5.5], [6.158, 2.053, 5.5], [10.344, 2.735, 14.385], [7.681, 1.814, 14.161], [13.089, 0.926, 14.281], [10.229, 5.441, 14.387], [7.49, 4.555, 14.38], [13.079, 3.629, 14.38], [10.287, -0.014, 14.117], [7.497, 7.253, 14.294], [12.888, 6.372, 14.163], [11.668, 1.784, 16.661], [8.906, 0.895, 16.598], [6.179, -0.02, 16.633], [11.656, 4.539, 16.664], [8.911, 3.63, 16.662], [6.205, 2.698, 16.657], [11.663, 7.274, 16.597], [8.903, 6.385, 16.665], [6.156, 5.471, 16.655], [10.283, 2.715, 19.044], [7.546, 1.802, 19.044], [13.019, 0.89, 19.044], [10.283, 5.451, 19.044], [7.546, 4.539, 19.044], [13.019, 3.627, 19.044], [10.283, -0.022, 19.044], [7.546, 7.275, 19.044], [13.019, 6.363, 19.044], [11.651, 1.802, 21.374], [8.915, 0.89, 21.374], [6.178, -0.022, 21.374], [11.651, 4.539, 21.374], [8.915, 3.627, 21.374], [6.178, 2.715, 21.374], [11.651, 7.275, 21.374], [8.915, 6.363, 21.374], [6.178, 5.451, 21.374]]}, "structure_relaxed_by_DFT": {"cell_angstrom": [[8.209, 0.0, 0.0], [0.0, 8.209, 0.0], [0.0, 0.0, 26.874]], "elements": ["Ti", "Ti", "Ti", "Ti", "Al", "Al", "Al", "Al", "Ti", "Ti", "Ti", "Ti", "Ti", "Ti", "Ti", "Ti", "N", "N", "N", "N", "Ti", "Ti", "Ti", "Ti", "Al", "Al", "Al", "Al", "Ti", "Ti", "Ti", "Ti", "Ti", "Ti", "Ti", "Ti", "N", "N", "N", "N", "Ta", "Ta", "Ta", "Ta", "Ta", "Ta", "Ta", "Ta", "Ta", "Ta", "Ta", "Ta", "Ta", "Ta", "Ta", "Ta", "Ta", "Ta", "Ta", "Ta", "Ta", "Ta", "Ta", "Ta", "Ta", "Ta", "Ta", "Ta", "Ta", "Ta", "Ta", "Ta", "Ta", "Ta", "Ta", "Ta"], "positions_angstrom": [[1.827, 6.209, 11.801], [2.267, 1.99, 11.8], [6.32, 5.954, 11.905], [6.007, 2.259, 11.904], [0.023, 8.348, 11.819], [0.169, 3.914, 11.879], [4.077, 8.051, 11.819], [3.925, 4.289, 11.893], [2.072, -0.001, 9.759], [2.033, 4.104, 9.769], [6.131, 0.0, 9.806], [6.183, 4.104, 9.759], [-0.023, 6.171, 9.752], [-0.002, 2.044, 9.774], [4.105, 6.121, 9.777], [4.126, 2.092, 9.756], [2.041, 6.151, 9.746], [2.062, 2.056, 9.747], [6.153, 6.163, 9.797], [6.158, 2.045, 9.796], [2.052, 6.157, 7.698], [2.052, 2.052, 7.698], [6.157, 6.157, 7.698], [6.157, 2.052, 7.698], [0.0, 0.0, 7.698], [0.0, 4.105, 7.698], [4.105, 0.0, 7.698], [4.105, 4.105, 7.698], [2.052, 0.0, 5.819], [2.052, 4.105, 5.819], [6.157, 0.0, 5.819], [6.157, 4.105, 5.819], [0.0, 6.157, 5.82], [0.0, 2.052, 5.82], [4.105, 6.157, 5.82], [4.105, 2.052, 5.82], [2.053, 6.158, 5.5], [2.053, 2.053, 5.5], [6.158, 6.158, 5.5], [6.158, 2.053, 5.5], [10.358, 2.748, 14.375], [7.692, 1.827, 14.147], [13.086, 0.903, 14.244], [10.203, 5.415, 14.364], [7.475, 4.574, 14.354], [13.08, 3.601, 14.351], [10.276, -0.017, 14.081], [7.48, 7.267, 14.263], [12.864, 6.352, 14.149], [11.659, 1.79, 16.63], [8.902, 0.878, 16.565], [6.174, -0.016, 16.607], [11.656, 4.539, 16.638], [8.904, 3.633, 16.641], [6.198, 2.704, 16.63], [11.658, 7.295, 16.563], [8.904, 6.38, 16.63], [6.152, 5.471, 16.632], [10.282, 2.72, 18.951], [7.545, 1.808, 18.951], [13.018, 0.895, 18.951], [10.282, 5.456, 18.951], [7.545, 4.544, 18.951], [13.018, 3.632, 18.951], [10.282, -0.017, 18.951], [7.545, 7.28, 18.951], [13.018, 6.368, 18.951], [11.65, 1.808, 21.281], [8.914, 0.895, 21.281], [6.177, -0.017, 21.281], [11.65, 4.544, 21.281], [8.914, 3.632, 21.281], [6.177, 2.72, 21.281], [11.65, 7.28, 21.281], [8.914, 6.368, 21.281], [6.177, 5.456, 21.281]]}, "run_times": ["search of a film's placings with PET-MAD (76 atoms): 71 s on 16 vCPUs (AMD EPYC).", "r²SCAN+rVV10 relaxation of a slab, 5 runs (36 to 76 atoms): 18 to 230 s each on 16 vCPUs (AMD EPYC, Intel Xeon)."]}